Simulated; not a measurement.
{"formula": "Mg3V2O8", "space_group": "R-3m", "property": "point defect", "of": {"defect": "V vacancy"}, "method": {"name": "r²SCAN supercell at one k-point, searched from several starting structures in PBEsol, corrected for its size, and set against HSE06's band edges", "program": "VASP 6.6.1, with our DFT code for the band edges and the permittivity, and pydefect 0.10.1 for the correction"}, "notes": ["Charges from +3 to −5 were calculated, in a supercell of 78 atoms whose images lie 9.8 Å apart. There, at one mean-value k-point, away from Γ, VASP relaxed 70 defect structures with PBEsol, and then, with r²SCAN, the best at each charge that the defect held. A relaxation stops, often at its first step in the second functional, once it is predicted to gain under 4 meV more in the first or 8 meV in the second, and that gain is counted. One that runs out of steps may have up to 50 meV left. The size correction (after Kumagai and Oba) uses a static permittivity of 8.4 to 9.3 by axis.", "Only the nearest neighbours are listed, so longer bonds may be left out.", "The remaining notes are on the crystal's structure and ground state.", "In our tests on thirteen oxides of pentavalent V, the gap in r²SCAN was from 13% narrower than the measured one to 30% wider, and more often wider."], "caution": "Some of these results are doubtful; see the notes after them.", "values": {"stable_charges": null, "transition_levels": null, "formation_energy_with_fermi_level_at_valence_band_top_eV": null, "formation_energy_with_fermi_level_in_mid_gap_eV": null}, "structure": {"cell": {"a": 5.992, "c": 13.728}, "sites": [["Mg", "9d", 0.5, 0, 0.5], ["V", "6c", 0, 0, 0.3759], ["O", "6c", 0, 0, 0.2445], ["O", "18h", 0.154, 0.846, 0.5824]], "relaxed_in": "r²SCAN", "starting_structure": "a calculated one from the Materials Project"}, "ground_state": {"method": "r²SCAN", "program": "our DFT code", "energy_above_hull_meV_per_atom": 19, "magnetic_order": "none"}, "notes_on_the_results": {"notes": ["The band edges are HSE06's, by our DFT code, 5.0 eV apart. Aligned by the mean electrostatic potential, HSE06's valence-band top lies 0.74 eV below r²SCAN's, and its conduction-band bottom 0.54 eV above r²SCAN's, whose gap is 3.69 eV with the supercell's settings. Unless it is said below, a deep level stays put while those edges move, so its depth changes by that edge's shift.", "The defect's levels aren't settled, since at a charge of −3 a run didn't finish or didn't settle.", "The study goes on without counting those runs of the defect, so none of the numbers below is settled. That leaves no calculated state at a charge of −3, though one there may be stable. It may lie far lower, so any formation energy below may be far too high, and any charge beyond those that were calculated is a guess. As the Fermi level rises through the gap, the defect's charge goes from +2 to +1, then 0, then −1, then −4, then −5. (+2/+1) lies 1.14 eV above the valence-band top and 3.84 eV below the conduction-band bottom. (+1/0) lies 2.62 eV above the valence-band top and 2.36 eV below the conduction-band bottom. (0/−1) lies 3.00 eV above the valence-band top and 1.97 eV below the conduction-band bottom. (−1/−4) isn't settled: at a charge of −3, a state that holds its hole may be missing. Whatever that state's energy, the charges −2 and −4 cross 3.02 eV above the valence-band top and 1.96 eV below the conduction-band bottom. The charge of −1 may not be stable at all, since the state at a charge of −3 may lie lower. (−4/−5) lies 4.38 eV above the valence-band top and 0.59 eV below the conduction-band bottom.", "At a charge of −5, one V atom nearby moves 1.8 Å, to lie between two empty sites, and then has 6 O at 1.85 to 2.00 Å. At a charge of −4, with one unpaired electron and 88% of the atoms' spin on two O, one V atom nearby moves 1.8 Å, to lie between two empty sites, and then has 6 O at 1.75 to 2.02 Å. At a charge of −1, one Mg atom nearby moves 1.8 Å towards the site, and then has 4 O at 1.82 to 1.98 Å, and two O have formed a bond of 1.42 Å. At a charge of 0, with one unpaired electron and 82% of the atoms' spin on three O, one O atom nearby moves 1.8 Å, into the empty site, and then has 2 O at 1.38 Å. At a charge of +1, one O atom nearby moves 1.7 Å, into the empty site, and then has 2 O at 1.40 to 1.45 Å, while one other O atom moves 1.5 Å towards the site, and 4 atoms have between them formed 3 O–O bonds of 1.40 to 1.51 Å.", "Formation energy, not settled: 6.13 eV with the Fermi level in mid-gap (2.50 eV at the valence-band top and −1.85 eV at the conduction-band bottom), under the conditions of growth that favour the defect most, with a chemical potential, counted from the element at 0 K, of −6.66 eV for V, in equilibrium with O₂ gas at 1000 K and 1 bar and solid MgO from the Materials Project. Under the conditions that favour it least, it costs 3.68 eV more. Where the energy is below zero, the defect would form until it had moved the Fermi level.", "At a charge of 0 the defect can capture a hole from the valence-band top, which frees 2.62 eV. Its luminescence isn't settled, since its levels aren't, so these numbers are only for information. The atoms then rearrange, by 13.0 amu^½ Å in mass-weighted distance, and give 1.76 eV to phonons, so the emission peaks at 0.86 eV. Of that relaxation, 0.36 eV is the correction for the cell's size, mostly for the ions' polarisation beyond it. The motion and its forces are only those within the cell. An atom moves by 1.5 Å or more, so that distance is too long if a like site lies nearer. By the forces that set off that motion, the phonons' mean energy is 38 meV, and so the Huang–Rhys factor is 46. That makes the band 0.61 eV wide at half its height in the cold, and 0.77 eV at 300 K. The two states' parabolas cross 0.11 eV up, which is the classical barrier to capture without light. Any error in HSE06's gap passes into these energies.", "At a charge of −3 or above, the vacancy's holes can bond the anions around it in many ways. So further starting structures brought those anions together, or moved one towards the empty site. The most promising new structures, if any, were also relaxed in r²SCAN, and count where it finds them clearly lower. A still lower one isn't ruled out. At a charge of −5 the correction for the cell's size is 4.8 eV. It takes the charge as a point, and hasn't been tested here at so high a charge, so what rests on that state is less sure than usual.", "These further numbers aren't settled. By r²SCAN's own states, at +3, +2, +1, 0, −1, −2, −4 and −5, (−1/−4) lies 1.85 eV below the conduction-band bottom.", "The remaining notes are on the crystal's structure and ground state.", "The crystal lies 19 meV per atom above another structure of this formula, one from the Materials Project in space group Cmce."], "on_the_method": {"known_error": "This sort of defect wasn't checked systematically, but donors' levels deeper than 0.1 eV were 0.4 eV from measured ones on average, and anion vacancies' 0.6 eV; formation energies were 0.5 eV off for Schottky and Frenkel pairs, nearly all in halides, and a like calculation of neutral oxygen vacancies was 0.8 eV off."}}, "run_times": {"this_property": ["Our DFT code, r²SCAN single point (13 atoms, 4×4×4 k-mesh): 5 s on 4 vCPUs (AMD EPYC).", "Our DFT code, HSE06 single point with band energies (13 atoms, 50 k-points, bands at 4 k-points): 32 s on 16 vCPUs (AMD EPYC).", "Our DFT code, r²SCAN single point with band energies (13 atoms, 5×5×5 k-mesh, bands at 4 k-points): 6 s on 4 vCPUs (AMD EPYC).", "Our DFT code, r²SCAN DFPT Γ-point phonons, permittivity and Born charges with their ground state (13 atoms, 4×4×4 k-mesh, further k-points of its own for the field's response): 18 s on 16 vCPUs (AMD EPYC).", "pydefect, finite-size charge corrections, 82 runs: 2 to 9 s each on 4 vCPUs, summing to 5.8 min.", "Its runs, timed or not, include those on the perfect crystal, and any on an element, but not those behind its hull of competing phases."]}}